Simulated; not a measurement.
{"formula": "Ba6PtRu2O12Cl2", "space_group": "P-3m1", "property": "magnetocrystalline anisotropy and orbital moments", "method": {"name": "r²SCAN with spin–orbit coupling, in the projected form, by second variation", "program": "dft", "known_error": "On insulators with first-row d³ or high-spin d⁵ ions in our tests, it missed the measured anisotropy by up to 0.35 meV per magnetic atom. On eight of those in the DFT code, second variation missed by up to 0.13 meV, which was half of that crystal's measured value, and gave the wrong sign for one with a tiny anisotropy. r²SCAN has no unique form for spins that can tilt. On 60 random magnets with small cells, in the DFT code but with older PAW data and coarser k-meshes, the spin–orbit part in its multicollinear form, which we trust less, differed from the projected form's by a median of 21%, and had the other sign for 6. In the projected form, second variation came within 10% of self-consistent runs for 56 of the 58 of those that had both."}, "notes": ["These values belong to the calculated collinear order, which may well not be the real one, and another order would have others.", "With so heavy an element, second variation can be a third off a self-consistent result.", "With 4d and 5d ions we have set three insulators against measurements, whose sizes are uncertain by a factor of two or three. For SrRu₂O₆ and NaOsO₃ r²SCAN gave the measured easy axis, but a smaller size, by up to about five times, or fifteen with canting left out. For (NH₄)₂ReF₆, with rubidium standing in for its ammonium, it gave about twice the size that a powder's susceptibility suggests, and the other sign.", "The anisotropy is for 0 K, and includes the dipolar energy. We haven't tested the orbital moments against measurements.", "An element's sites are numbered as they come in the structure.", "The remaining notes are on the crystal's structure and ground state.", "The magnetic orders were compared without spin–orbit coupling, which is strong on Ru, and can change which is lowest.", "r²SCAN can choose the wrong magnetic order, or give one to a crystal that really has none."], "caution": "The crystal's structure or ground state is in some doubt; see the notes after the results.", "structure": {"cell": {"a": 5.825, "c": 15.143}, "sites": [["Ba", "2d", "1/3", "2/3", 0.081], ["Ba", "2d", "1/3", "2/3", 0.3644], ["Ba", "2d", "1/3", "2/3", 0.7863], ["Pt", "1a", 0, 0, 0], ["Ru", "2c", 0, 0, 0.1816], ["O", "6i", 0.1517, 0.8483, 0.9133], ["O", "6i", 0.1609, 0.8391, 0.2424], ["Cl", "2d", "1/3", "2/3", 0.5775]], "relaxed_in": "r²SCAN", "starting_structure": "a measured one from the Crystallography Open Database"}, "values": {"anisotropy_constant_MJ_per_m3": -0.65, "anisotropy_energy_meV_per_magnetic_atom": -0.91, "easy_plane_at_right_angles_to": "[−0.06 −0.12 1]", "direction_is_clear_of_the_known_error": true, "orbital_moments_μB": {"spins along [−0.06 −0.12 1]": {"Pt": 0.024, "Ru": -0.012, "O1": 0.003, "O2": 0.006}, "spins along a": {"Pt": -0.006, "Ru": -0.021, "O1": 0.002, "O2": 0.006}}}, "ground_state": {"method": "r²SCAN", "program": "dft", "energy_above_hull_meV_per_atom": 1, "magnetic_order": "antiferromagnetic"}, "notes_on_the_results": {"notes": ["In the calculated order, spins are parallel out to 5.50 Å, and opposed in 2/3 of the Ru–Ru pairs at 5.83 Å and in 2/3 at 8.01 Å. The real crystal's pattern can be another.", "Spin–orbit coupling is added to the collinear state by second variation. In r²SCAN the spin moments within atomic spheres are Pt ±0.04, Ru ±1.42, O1 ±0.04, O2 ±0.21 μB. Without spin–orbit coupling, and on a rough k-mesh, the gap is about 1.4 eV.", "The spins lie in the plane at right angles to [−0.06 −0.12 1]. Along [−0.06 −0.12 1] they cost 0.91 meV per magnetic atom more, so K = −0.65 MJ/m³. The order has less symmetry than the crystal, and this is for the domain whose spins are reversed by the shortest step along [110] and kept by that along a.", "In meV per magnetic atom, the energy along a less that along [−0.06 −0.12 1] is made of −0.90 from spin–orbit coupling in second variation and +0.00 from the dipolar fields between the atoms (without a sample's shape). Half the change in each element's spin–orbit energy is Ba −0.01, Pt −0.68, Ru −0.10, O +0.02, Cl +0.00. That splits what two elements cause together equally between them, and would add up to the first part if second order were exact.", "Orbital moments are means over a site's atoms, projected on orthogonalised (Löwdin) atomic orbitals, in second variation, and positive where parallel to the atom's spin.", "The dipolar part is summed over the spin density of the run without spin–orbit coupling. It leaves out each atom's field on itself, taking an atom to be all the points that lie nearest to it.", "In its projected form, r²SCAN sees the spin density only along the direction that is being tested, so a tilt of the spins away from that direction has no exchange field.", "The finest k-mesh has 120 points, with a smearing of 0.05 eV. The directions are compared by their free energies at that smearing. The PAW data and the cutoff, of 627 eV, are the defaults of the DFT code.", "The remaining notes are on the crystal's structure and ground state.", "A non-collinear magnetic order, of which none was calculated, is likely to be lower.", "Without a U, the gap in r²SCAN of a compound with moments on an open d shell can be several times too narrow."]}, "run_times": {"this_property": ["r²SCAN single point (46 atoms, 15 k-points, spin-polarised): 59 s on 16 vCPUs (Intel Xeon).", "NumPy and SciPy, dipolar sum over the spin density: 49 s on 16 vCPUs (Intel Xeon).", "r²SCAN single point with force-theorem magnetic anisotropy, continued from the converged state, 2 runs (46 atoms, 15 k-points, spin-polarised): 67 s and 5.3 min (120-point k-mesh for the non-self-consistent bands) on 16 vCPUs (Intel Xeon).", "Together these used 2.2 vCPU-hours."]}}